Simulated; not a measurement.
{"formula": "BaMnF6", "space_group": "R-3", "property": "effective masses", "method": {"name": "r²SCAN+U without spin–orbit coupling or phonons, as the bare bands' conductivity masses, averaged over each edge's carriers at 300 K", "program": "The DFT code and BoltzTraP2 26.3.1"}, "notes": ["A carrier's mass is the harmonic mean over directions.", "The distance to the next band is the least at one k-point, among the states within 0.1 eV of the edge.", "A density-of-states mass is that of one band with both spins which would hold as many carriers.", "The moments are held in their order, which a real crystal may have lost at 300 K. Another order, even of nearly the same energy, can halve or double a heavy mass.", "These masses can depend strongly on the U, and with the same U two codes differed by a quarter in one of our tests. Real carriers in such a crystal may hop as small polarons, which are left out.", "Coordinates of k are in the reciprocal axes of the conventional cell.", "The remaining notes are on the crystal's structure and ground state.", "In our tests on five chlorides and bromides, the gap in r²SCAN with a U was up to 1.5 eV too narrow. We have tested no fluoride, whose gap may be several eV too narrow.", "r²SCAN+U can choose the wrong magnetic order, or give one to a crystal that really has none."], "caution": "Some of these results are doubtful; see the notes after them.", "structure": {"cell": {"a": 5.276, "c": 14.622}, "sites": [["Ba", "3a", 0, 0, 0], ["Mn", "3b", 0, 0, 0.5], ["F", "18f", 0.0196, 0.4491, 0.0947]], "relaxed_in": "r²SCAN+U (U = 1.7 eV on Mn)", "starting_structure": "a calculated one from the Alexandria database"}, "values": {"electron_mass_mₑ": 4.9, "electron_masses_by_direction_mₑ": {"in the ab plane": 3.9, "along c": 9.8}, "electron_density_of_states_mass_mₑ": 5.9, "effective_density_of_conduction_states_at_300_K_per_cm3": 3.6e+20, "conduction_bottom_at": "zone-boundary point k = (0, 0.5, 1)", "distance_to_the_next_conduction_band_of_its_spin_eV": 0.12, "distance_to_the_conduction_bottom_of_the_other_spin_eV": 0.67, "hole_mass_mₑ": 5.2, "hole_masses_by_direction_mₑ": {"in the ab plane": 5.2, "along c": 5.4}, "hole_density_of_states_mass_mₑ": 8.6, "effective_density_of_valence_states_at_300_K_per_cm3": 6.3e+20, "valence_top_at": "zone-boundary point k = (0.5, 0, 0.5)", "distance_to_the_next_valence_band_of_its_spin_eV": 0.04, "distance_to_the_valence_top_of_the_other_spin_eV": 0.27}, "ground_state": {"method": "r²SCAN+U", "program": "dft", "energy_above_hull_meV_per_atom": 50, "magnetic_order": "ferromagnetic", "kind_of_order_is_decided_in_this_method": false}, "notes_on_the_results": {"notes": ["The remaining notes are on the crystal's structure and ground state.", "The crystal lies 50 meV per atom above another structure of this formula, one built by analogy with a form of BaCrF₆, in space group R-3m.", "The magnetic order is undecided, since the lowest states are too close to rank with confidence.", "The gap depends on the order: in r²SCAN+U and on the same k-points, another state, with opposed spins and no net moment, has a gap that is 0.12 eV wider."], "on_the_method": {"known_error": "We have no test on magnets or on bands as narrow as its electrons' and holes', whose masses depend strongly on the functional and the U, and whose real carriers often hop as small polarons."}}, "run_times": {"this_property": ["r²SCAN+U single point with band energies, 5 runs (8 atoms, 400 k-points, spin-polarised): from 9 s (bands at 41 k-points) to 18 s (bands at 320 k-points) on 16 vCPUs (AMD EPYC), summing to 71 s.", "BoltzTraP2, band interpolation and Boltzmann transport (8 atoms, 9 bands, 384 irreducible k-points): 9 s on 4 vCPUs (AMD EPYC).", "Together these used 20 vCPU-minutes."]}}